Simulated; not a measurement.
{"formula": "PbMn3(PO4)3", "space_group": "Imma", "property": "refractive index and optical absorption", "method": {"name": "r²SCAN+U by independent particles, moved to HSE06's gap, without excitons, local fields, phonons or spin–orbit coupling", "program": "dft", "known_error": "We have no test on magnets, and in our tests on 54 other crystals with direct gaps over 1.2 eV, it missed the refractive index measured below the gap by 3% on average."}, "notes": ["HSE06 can hold up moments and open a false gap in a compound that is really a metal, as many with one d electron or a mixed valence are.", "The onsets share the error of HSE06's gap. In our tests on 44 magnetic insulators of 3d metals, HSE06 missed the measured gap, mostly an edge of absorption, by 0.7 eV on average, and was usually too wide.", "The remaining notes are on the crystal's structure and ground state.", "In our tests on oxides of divalent Mn or Ni, the gap in r²SCAN with a U was mostly too narrow, by up to 1.8 eV.", "r²SCAN+U can choose the wrong magnetic order, or give one to a crystal that really has none."], "caution": "Some of these results are doubtful; see the notes after them.", "structure": {"cell": {"a": 10.328, "b": 13.917, "c": 6.661}, "sites": [["Pb", "4e", 0, 0.25, 0.3864], ["Mn", "4a", 0, 0, 0], ["Mn", "8g", 0.25, 0.6325, 0.25], ["P", "4e", 0, 0.25, 0.908], ["P", "8g", 0.25, 0.073, 0.25], ["O", "8h", 0, 0.1602, 0.0403], ["O", "8i", 0.1181, 0.25, 0.7645], ["O", "16j", 0.1385, -0.0007, 0.1986], ["O", "16j", 0.2076, 0.1333, 0.4287]], "relaxed_in": "r²SCAN+U (U = 1.7 eV on Mn)", "starting_structure": "a measured one from the Crystallography Open Database"}, "values": {"refractive_index_at_long_wavelengths": 1.92, "electronic_permittivity": 3.68, "refractive_index_at_589_nm": 2.0, "refractive_index_at_589_nm_by_polarisation": {"along a": 2.21, "along b": 1.91, "along c": 1.89}, "birefringence_at_long_wavelengths": 0.212, "birefringence_at_589_nm": 0.32, "abbe_number": null, "onset_of_direct_absorption_at_1_per_μm_eV": 1.6, "onset_above_band_gap_eV": 0.01, "onset_of_direct_absorption_at_10_per_μm_eV": 2.03, "direct_absorption_at_589_nm_per_μm": 14, "efficiency_of_an_ideal_solar_cell_0.5_μm_thick_by_direct_absorption_percent": 28.8}, "ground_state": {"method": "r²SCAN+U", "program": "dft", "energy_above_hull_meV_per_atom": 0, "magnetic_order": "antiferromagnetic"}, "notes_on_the_results": {"notes": ["Every transition is moved up by 1.10 eV, which makes the least direct gap 1.60 eV, as in HSE06. That is also its band gap, to within 0.02 eV.", "The transition across r²SCAN+U's least direct gap is weak: its Kane energy 2|p|²/m is 0.08 eV, as a mean over polarisations (0.00 along a, 0.00 along b and 0.23 along c). No transition at that point up to 3.0 eV higher has a mean Kane energy of 1 eV.", "Some polarisation reaches 1 per μm at 1.60 eV, and at 1.87 eV all of them do, a spread of 0.27 eV. By axis, it is first reached at 1.76 eV along a, 1.87 eV along b and 1.60 eV along c.", "Up to 9 eV, the mean ε₂, smoothed, has peaks of 2.3 at 2.1 eV, 0.45 at 3.9 eV and 3.2 at 8.7 eV.", "Light of 589 nm lies above the direct gap, so the index there is the real part of a complex one, which we haven't tested and which can change fast with the wavelength. The mean index doesn't rise from 656 nm to 486, where it is 2.15 and 1.50, so it has no Abbe number.", "The mean indices, the absorption, its onsets and the efficiency are from n and k averaged over the three principal polarisations, whose permittivities are the eigenvalues of the complex tensor. The electronic permittivity is the mean of those eigenvalues in the static limit, and so needn't be the mean index squared. At 589 nm the three polarisations have indices of 1.89, 1.91 and 2.21, and coefficients 4πk/λ of 3.3, 3.7 and 35 per μm. Where the polarisations differ much, a real film or powder can be far from their mean, depending on its grains' size and orientation.", "Sunlight (AM1.5G) offers 25.8 mA/cm² above the band gap of 1.59 eV, of which a film 500 nm thick on a mirror, with no reflection at its front, absorbs 24.2. With only the radiative loss of a perfect absorber with that gap, a film's efficiency would be 28.8%. That is as uncertain as the absorption near the edge.", "The shift exceeds the gap that it corrects, so the strength of the absorption near the edge is uncertain. Where that absorption is strong, the index is uncertain too, even at long wavelengths. In a magnet one shift for all transitions is crude, and those within an ion's own shell, which colour many such crystals, are missing. If p, d or f levels of Pb form a band edge, spin–orbit coupling mixes them, which can brighten a weak or forbidden transition, though not one that parity forbids, and can shrink the spread between polarisations.", "The remaining notes are on the crystal's structure and ground state.", "The ground state's band edges weren't searched for again with spin–orbit coupling, so its gap with that may be too wide."]}, "run_times": {"this_property": ["HSE06 single point with band energies (76 atoms, 4 k-points, bands at 6 k-points, spin-polarised): 2.4 min on 32 vCPUs (AMD EPYC).", "r²SCAN+U single point with independent-particle optics (76 atoms, 48 k-points, 271 empty bands, spin-polarised): 84 min on 32 vCPUs (AMD EPYC).", "r²SCAN+U single point with independent-particle optics (76 atoms, 48 k-points, 1 k-point for the optics, 154 empty bands, spin-polarised): 3.7 min on 16 vCPUs (AMD EPYC).", "Together these used 47 vCPU-hours."]}}